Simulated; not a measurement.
{"formula": "GdFe2", "space_group": "Fd-3m", "property": "surface energy and work function", "of": {"face": "(1 1 0)", "termination": "half a plane of Fe, with GdFe at 1.30 Å beneath it as cut"}, "method": {"name": "r²SCAN on a slab", "program": "dft", "known_error": "In our r²SCAN tests on four faces of Fe and Ni, work functions were 0.25 to 1.0 eV too low, and Fe's mean surface energy matched measurement; other magnets' are untested."}, "notes": ["The slab was started in the crystal's magnetic order, and no other was tried at the face.", "The surface stress is rough: in our test on one face of a metal, it went from 0.8 to 1.9 N/m with the mesh and the thickness.", "The moments are sizes, for each element's outermost atoms, however deep those lie. Each is within a sphere whose radius is about 0.4 of its atom's shortest bond, so a change in that bond at the face changes the value by that alone.", "The cut leaves half of one plane on each side, and a face that ends in a whole plane can have very different values.", "The cut breaks 36.3 Gd–Fe (3.06 Å), 15.6 Fe–Fe (2.61 Å) and 5.2 Gd–Gd (3.20 Å) bonds per nm², for the two new faces together.", "The slab is bare and stoichiometric. A learned potential (PET-OMat, with Tb for Gd) chose its cut and starting positions, from which r²SCAN relaxed it. A reconstruction may have been missed, and no other thickness was tried.", "The remaining notes are on the crystal's structure and ground state.", "r²SCAN puts the magnetic metals Cr, Fe and Co too low in energy beside many of their compounds, so one that has been made can seem unstable, most of all where that element is among its competing phases.", "r²SCAN can give a metal moments that are too large, or that the real one lacks, and can choose the wrong order."], "values": {"surface_energy_J_per_m2": 1.55, "work_function_eV": 3.53, "tensile_surface_stress_averaged_over_directions_N_per_m": 1.0, "outer_atoms_move_out_from_slab_middle_A": {"Fe": -0.24}, "moment_within_spheres_of_topmost_atoms_μB": {"Fe": 2.9, "Gd": 7.51}, "their_moment_within_spheres_in_the_crystal_μB": {"Fe": 2.64, "Gd": 7.62}}, "structure": {"origin_choice": 2, "cell": {"a": 7.383}, "sites": [["Gd", "8a", 0.125, 0.125, 0.125], ["Fe", "16d", 0.5, 0.5, 0.5]], "relaxed_in": "r²SCAN", "starting_structure": "a calculated one from the Materials Project", "slab": {"atoms": 48, "thickness_A": 10.4, "surface_cell": {"a": 7.38, "b": 10.44, "gamma": 90.0}}}, "ground_state": {"method": "r²SCAN", "program": "dft", "energy_above_hull_meV_per_atom": 8, "magnetic_order": "ferrimagnetic"}, "notes_on_the_results": {"notes": ["Another cut of this face gives 1.61 J/m², as the mean of its two sides."]}, "run_times": {"this_property": ["The learned potential PET-OMat, first guess at the structure, which DFT may not use (6 atoms): 7 s on 4 vCPUs (AMD EPYC).", "The learned potential PET-OMat, screening and relaxations of candidate slabs, 3 runs (at most 96 atoms): from 27 s (1 face) to 2.3 min (7 faces) on 16 vCPUs (AMD EPYC), summing to 3.3 min.", "r²SCAN relaxation in a fixed cell, 7 runs (spin-polarised, cell with vacuum): from 32 s (18 atoms, 49 k-points, 4 steps) to 3.1 min (48 atoms, 20 k-points, 5 steps) on 16 vCPUs (AMD EPYC), summing to 12 min.", "r²SCAN single point, 11 runs (spin-polarised): from 42 s (18 atoms, 121 k-points, cell with vacuum) to 5.0 min (48 atoms, 48 k-points, cell with vacuum) on 16 vCPUs, summing to 23 min.", "r²SCAN single point, 3 runs (6 atoms, spin-polarised): from 96 s (1,936 k-points) to 3.2 min (2,200 k-points) on 4 vCPUs (AMD EPYC), summing to 6.6 min.", "Together these used 11 vCPU-hours.", "These runs were for 7 cuts of its faces together."]}}